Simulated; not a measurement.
{"formula": "LaCr2Al20", "space_group": "Fd-3m", "property": "plasma frequency and Fermi velocity", "method": {"name": "r²SCAN", "program": "The DFT code and BoltzTraP2 26.3.1", "known_error": "In our tests on 28 metals, its plasma frequencies missed the measured ones by 13% in the median and were mostly too high, most of all in the magnets Fe and FeSn, at 1.7 and 2.6 times the measured."}, "notes": ["BoltzTraP2 interpolated the bands from 3654 irreducible k-points. The sums over the Fermi surface are at 300 K, without spin–orbit coupling. The plasma frequency is Drude's, unscreened. All electrons are taken to have one mean free path λ, which isn't calculated. Correlations that make electrons heavier are left out.", "These are the figures of the magnetic order that is given, and can change much with that order.", "The remaining notes are on the crystal's structure and ground state.", "r²SCAN puts the magnetic metals Cr, Fe and Co too low in energy beside many of their compounds, so one that has been made can seem unstable, most of all where that element is among its competing phases.", "r²SCAN can give a metal moments that are too large, or that the real one lacks, and can choose the wrong order."], "structure": {"origin_choice": 2, "cell": {"a": 14.443}, "sites": [["La", "8a", 0.125, 0.125, 0.125], ["Cr", "16d", 0.5, 0.5, 0.5], ["Al", "16c", 0, 0, 0], ["Al", "48f", 0.4894, 0.125, 0.125], ["Al", "96g", 0.0579, 0.0579, 0.3277]], "relaxed_in": "r²SCAN", "starting_structure": "a measured one from the Crystallography Open Database"}, "values": {"plasma_frequency_eV": 2.93, "rms_fermi_velocity_1e5_m_per_s": 3.69, "resistivity_times_mean_free_path_1e-16_ohm_m2": 23.8, "spin_polarisation_of_current_percent": -11}, "ground_state": {"method": "r²SCAN", "program": "dft", "energy_above_hull_meV_per_atom": 4, "magnetic_order": "ferromagnetic"}, "notes_on_the_results": {"notes": ["The mean plasma frequency is 1.96 eV for the majority spin and 2.18 eV for the minority spin, which add in squares. In these sums the two spins have 0.20 and 0.19 states per eV and atom, with root-mean-square velocities of 3.45 and 3.93 × 10⁵ m/s. With one relaxation time, the current's spin polarisation is 11%, in favour of the minority spin."]}, "run_times": {"this_property": ["r²SCAN single point with band energies, 29 runs (46 atoms, 5×5×5 k-mesh, spin-polarised): from 23 s (bands at 10 k-points) to 2.7 min (bands at 320 k-points) on 16 vCPUs (AMD EPYC), summing to 57 min.", "BoltzTraP2, band interpolation and Boltzmann transport, 7 runs (46 atoms): from 5 s (26 bands, 35 irreducible k-points) to 61 s (28 bands, 1,330 irreducible k-points) on 4 vCPUs (AMD EPYC), summing to 1.9 min.", "BoltzTraP2, band interpolation and Boltzmann transport (46 atoms, 28 bands, 3,654 irreducible k-points): 3.8 min on 32 vCPUs (AMD EPYC).", "Together these used 17 vCPU-hours."]}}